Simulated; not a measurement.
{"formula": "La2MgO4", "space_group": "I4/mmm", "property": "Seebeck coefficient against doping and temperature", "of": {"carriers": "electrons"}, "method": {"name": "Boltzmann equation at a constant relaxation time, on r²SCAN's bands with spin–orbit coupling", "program": "The DFT code and BoltzTraP2 26.3.1", "known_error": "In our only tests with gaps over 1 eV in r²SCAN, on three oxides and TiCoSb, whose gaps reach 2.2 eV, it fell short of all 14 measured coefficients, typically by a third."}, "notes": ["BoltzTraP2 interpolated the bands from 170 k-points that symmetry leaves distinct, and misses further points near the edges by about 1 meV.", "Each mass is that of one parabolic band with as many electrons and the same conductivity or Seebeck coefficient.", "The values without an axis are for grains of all orientations side by side.", "While one sign of carrier conducts, the coefficient depends on how the relaxation time changes with energy, and not on its length. The second set of values has scattering in proportion to the density of states, which in doped crystals missed measurements by more, nearly always falling short, and sometimes had the wrong sign.", "The highest power factor is sought among the dopings of 10¹⁷ to 10²¹ per cm³ that give the coefficient the carriers' own sign, and leave the Fermi level within 0.5 eV of the gap.", "Doping only moves the Fermi level in the static crystal's bands, which is crude at 10²¹ per cm³. Phonon drag and polarons are left out, and whether the crystal can be so doped or so heated isn't calculated.", "The remaining notes are on the crystal's structure and ground state.", "The gap in r²SCAN is typically 20 to 30% too narrow, by our tests."], "caution": "Some of these results are doubtful; see the notes after them.", "structure": {"cell": {"a": 3.892, "c": 12.539}, "sites": [["La", "4e", 0, 0, 0.363], ["Mg", "2a", 0, 0, 0], ["O", "4c", 0, 0.5, 0], ["O", "4e", 0, 0, 0.1773]], "relaxed_in": "r²SCAN", "starting_structure": "a calculated one from the Alexandria database"}, "values": {"net_doping_per_cm3": [1e+18, 1e+19, 1e+20, 1e+21], "seebeck_coefficient_microvolt_per_K": {"300 K": [-422, -230, -78, null], "600 K": [-513, -317, -138, null], "900 K": [-566, -369, -182, null]}, "seebeck_coefficient_with_scattering_by_density_of_states_microvolt_per_K": {"300 K": [-373, -186, -51, null], "600 K": [-463, -269, -99, null], "900 K": [-515, -318, -136, null]}, "seebeck_coefficient_by_axis_microvolt_per_K": {"a": {"300 K": [-423, -230, -78, null], "600 K": [-513, -317, -139, null], "900 K": [-568, -370, -184, null]}, "c": {"300 K": [-422, -230, -77, null], "600 K": [-511, -314, -136, null], "900 K": [-562, -364, -176, null]}}, "conductivity_over_relaxation_time_1e18_per_ohm_m_s": {"300 K": [0.049, 0.49, 4.7, null], "600 K": [0.047, 0.47, 4.6, null], "900 K": [0.046, 0.46, 4.5, null]}, "conductivity_over_relaxation_time_by_axis_1e18_per_ohm_m_s": {"a": {"300 K": [0.055, 0.55, 5.3, null], "600 K": [0.053, 0.53, 5.2, null], "900 K": [0.052, 0.52, 5.1, null]}, "c": {"300 K": [0.037, 0.37, 3.5, null], "600 K": [0.035, 0.35, 3.4, null], "900 K": [0.034, 0.34, 3.2, null]}}, "fermi_level_above_the_conduction_band_bottom_eV": {"300 K": [-0.06, 0.01, 0.13, null], "600 K": [-0.18, -0.05, 0.11, null], "900 K": [-0.32, -0.13, 0.08, null]}, "conductivity_mass_in_electron_masses": {"300 K": [0.58, 0.58, 0.6, null], "600 K": [0.59, 0.6, 0.61, null], "900 K": [0.61, 0.62, 0.63, null]}, "seebeck_mass_in_electron_masses": {"300 K": [0.58, 0.58, 0.58, null], "600 K": [0.58, 0.58, 0.59, null], "900 K": [0.59, 0.59, 0.59, null]}, "highest_power_factor_over_relaxation_time_1e10_W_per_m_K2_s": {"300 K": 3.2, "600 K": 8.8, "900 K": 16}, "doping_at_that_power_factor_per_cm3": {"300 K": 4e+19, "600 K": 1e+20, "900 K": 2e+20}, "seebeck_coefficient_at_that_power_factor_microvolt_per_K": {"300 K": -132, "600 K": -136, "900 K": -139}, "gap_of_these_bands_eV": 2.86}, "ground_state": {"method": "r²SCAN", "program": "dft", "energy_above_hull_meV_per_atom": 42, "magnetic_order": "none"}, "notes_on_the_results": {"notes": ["The bands have a gap of 2.86 eV, against a gap of 2.87 eV without spin–orbit coupling. r²SCAN puts empty f bands too low and filled ones too high, so these results would be unreliable if the narrow f bands of La lay near a band edge, which this calculation doesn't tell.", "Within 0.3 eV of their bottom, the conduction bands have minima at the zone-boundary point k = (0, 0, 1) (one valley). Here k is in the reciprocal axes of the conventional cell. Valleys with a barrier of under 15 meV between them count as one.", "A null Seebeck coefficient at one doping is where the Fermi level would lie over 0.5 eV beyond the gap, which wasn't calculated.", "The remaining notes are on the crystal's structure and ground state.", "Another structure of this formula, one from the Materials Project in space group Cmce, lies 7 meV per atom below the crystal."]}, "run_times": {"this_property": ["r²SCAN+SOC single point with band energies, 2 runs (7 atoms, 100 k-points): 8 s (bands at 48 k-points) and 10 s (bands at 120 k-points) on 16 vCPUs (AMD EPYC).", "r²SCAN+SOC single point with band energies (7 atoms, 100 k-points, bands at 42 k-points): 11 s on 4 vCPUs (AMD EPYC).", "BoltzTraP2, band interpolation and Boltzmann transport (7 atoms, 7 bands, 170 irreducible k-points): 7 s on 4 vCPUs (AMD EPYC).", "BoltzTraP2, band interpolation and search for valleys (7 atoms, 7 bands, 170 irreducible k-points): 4 s on 4 vCPUs (AMD EPYC).", "Together these used 6.3 vCPU-minutes."]}}